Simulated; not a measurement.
{"formula": "CaFeO2", "space_group": "P-42_1m", "property": "lattice thermal conductivity", "of": {"temperature_K": 300}, "method": {"name": "the phonons' Boltzmann equation with three-phonon, four-phonon and isotope scattering but none by spins, and wave-like tunnelling between branches, on forces from r²SCAN+U", "program": "The DFT code, phono3py 4.13 and FourPhonon 1.3, with our own scripts for the force constants", "known_error": "In our test of r²SCAN near 300 K on 44 crystals that are bonded in three dimensions, it lay typically 13% above single crystals' measured values and 50% above polycrystals', and one in ten was off by a factor of 2. None of those was a metal or a magnet, or held hydrogen."}, "notes": ["The crystal is taken as perfectly ordered, and any mixing of its elements on one kind of site, as in a solid solution, would usually lower the conductivity, and greatly if their masses differ widely.", "The conductivity is a mean over directions, for the perfect lattice as it is at 0 K, whether or not that survives to this temperature.", "The force constants were fitted to the forces in 68 randomly displaced supercells, with Born charges found by perturbation theory with PBEsol+U, on the crystal as relaxed in that, with a U of 3.5 eV on Fe.", "The forces are those of the antiferromagnetic state that was calculated, at 0 K. Heat that the spins carry is left out, and so is their scattering of phonons. That scattering would lower the lattice's part, above all where the spins are disordered. In our test at 300 K, MnF₂, MnO and MnTe, and NiO and Fe₂O₃ with a U, came out at 0.7 to 1.4 times their measured conductivities, but Cr₂O₃ at 3.4 times.", "The strongest bonds set the cubic forces' share, which says little of a loosely held atom.", "The carriers' medians are weighted by the heat that each mode carries, and that of the free path needn't be the product of the other two. These medians follow whichever modes still carry the heat, so more scattering can raise them.", "Branches are counted from the lowest at each wavevector.", "The phonons' mesh has 1,377 wavevectors, and a listed mode's share of the heat is that of all its equivalent wavevectors together. The modes nearest Γ also stand for the longer waves that the mesh misses, so their shares, and those of the lowest frequencies, depend on the mesh.", "Tunnelling between branches is in the conductivity, and is left out of the shares of the heat and of the medians.", "The grains' walls are taken to scatter every phonon. The values by axis within one grain have the bulk crystal's tunnelling.", "The heat capacity and the diffusivity too are the vibrations' alone.", "Wavevectors q are in the reciprocal axes of the conventional cell.", "The remaining notes are on the crystal's structure and ground state.", "In our tests on oxides, the gap in r²SCAN with a U missed measured ones by 0.5 eV on average, and was about as often too wide as too narrow.", "r²SCAN+U can choose the wrong magnetic order, or give one to a crystal that really has none."], "caution": "The crystal's structure or ground state is in some doubt; see the notes after the results.", "structure": {"cell": {"a": 5.507, "c": 3.379}, "sites": [["Ca", "2c", 0, 0.5, 0.4164], ["Fe", "2a", 0, 0, 0], ["O", "4e", 0.222, 0.722, 0.8883]], "relaxed_in": "r²SCAN+U (U = 2.5 eV on Fe)", "starting_structure": "a calculated one from the Materials Project"}, "values": {"conductivity_W_per_m_K": 8.7, "conductivity_by_axis_W_per_m_K": {"a": 9.9, "b": 9.9, "c": 6.2}, "isotopically_pure_conductivity_W_per_m_K": 8.7, "conductivity_in_100_nm_grains_W_per_m_K": 6.0, "conductivity_by_axis_within_one_100_nm_grain_W_per_m_K": {"a": 6.8, "b": 6.8, "c": 4.5}, "frequency_below_which_heat_is_carried_in_100_nm_grains_cm-1": {"50%": 108, "90%": 287}, "percent_of_heat_by_the_lowest_three_branches_in_100_nm_grains": 62, "lattice_thermal_diffusivity_mm2_per_s": 3.2, "isochoric_heat_capacity_MJ_per_m3_K": 2.69, "heat_carriers": {"median_free_path_nm": 26, "median_speed_km_per_s": 3.4, "median_lifetime_ps": 6.9, "percent_of_heat_capacity_that_carries_half_the_heat": 1.1}, "frequency_below_which_heat_is_carried_cm-1": {"50%": 77, "90%": 247}, "percent_of_heat_by_frequency_cm-1": {"0 to 50": 20, "50 to 100": 41, "100 to 150": 14, "150 to 200": 8, "200 to 250": 8, "250 to 300": 4, "300 to 350": 2, "over 350": 3}, "percent_of_heat_by_branch": {"1": 21, "2": 28, "3": 25, "4": 2, "5": 2, "6": 2, "7 to 24": 20}, "modes_that_carry_the_most_heat": [{"branch": 3, "at": "q = (1/9, 0, 1/17)", "equivalent_wavevectors": 8, "frequency_cm-1": 61, "speed_km_per_s": 7.7, "lifetime_ps": 21, "percent_of_heat": 5.6}, {"branch": 3, "at": "q = (1/9, 0, 0)", "equivalent_wavevectors": 4, "frequency_cm-1": 57, "speed_km_per_s": 8.4, "lifetime_ps": 28, "percent_of_heat": 5.5}, {"branch": 2, "at": "q = (1/9, 1/9, 1/17)", "equivalent_wavevectors": 8, "frequency_cm-1": 50, "speed_km_per_s": 4.8, "lifetime_ps": 44, "percent_of_heat": 4.1}, {"branch": 2, "at": "q = (1/9, 1/9, 0)", "equivalent_wavevectors": 4, "frequency_cm-1": 49, "speed_km_per_s": 5.0, "lifetime_ps": 56, "percent_of_heat": 3.2}, {"branch": 3, "at": "q = (0, 0, 1/17)", "equivalent_wavevectors": 2, "frequency_cm-1": 30, "speed_km_per_s": 5.2, "lifetime_ps": 68, "percent_of_heat": 2.0}, {"branch": 1, "at": "q = (1/9, 0, 1/17)", "equivalent_wavevectors": 8, "frequency_cm-1": 29, "speed_km_per_s": 3.4, "lifetime_ps": 38, "percent_of_heat": 2.0}, {"branch": 1, "at": "q = (1/9, 0, 0)", "equivalent_wavevectors": 4, "frequency_cm-1": 17, "speed_km_per_s": 2.6, "lifetime_ps": 97, "percent_of_heat": 1.8}, {"branch": 2, "at": "q = (1/9, 1/9, 2/17)", "equivalent_wavevectors": 8, "frequency_cm-1": 55, "speed_km_per_s": 4.3, "lifetime_ps": 24, "percent_of_heat": 1.5}], "heat_capacity_weighted_anharmonic_linewidth_percent_of_frequency": 2.5, "cubic_forces_at_classical_thermal_displacements_percent_of_harmonic": 18, "four_phonon_percent_of_heat_carrying_phonons_scattering": 5, "tunnelling_percent_of_conductivity": 5}, "ground_state": {"method": "r²SCAN+U", "program": "dft", "energy_above_hull_meV_per_atom": 35, "magnetic_order": "antiferromagnetic"}, "notes_on_the_results": {"notes": ["The conductivity would be 6% higher without four-phonon scattering, and 1% lower in the relaxation-time approximation.", "Our own correction for the longest sound waves, which phono3py's mesh samples poorly, gives 11% of the conductivity.", "Tunnelling isn't calculated again for the mean values without four-phonon scattering, with one isotope of each element and in grains, but is held at 0.41 W/(m K).", "By the fitted force constants, the lowest optical mode at Γ is 124 cm⁻¹, moving the atoms mostly along c, with 77% of its kinetic energy on Ca and 23% on O; and the lowest mode of the waves that double the cell, at X, is 82 cm⁻¹, moving the atoms mostly along c, with 35% of its kinetic energy on Fe, 35% on Ca and 31% on O.", "A separate calculation of its harmonic spectrum, by frozen waves, found no imaginary mode at its own wavevectors.", "The remaining notes are on the crystal's structure and ground state.", "The lowest calculated mixture of competing phases rests on the fitted energy of Fe, with which that metal's compounds are usually off by 0.1 eV for each of its atoms, and seldom by over 0.3. Alloys and other metal-rich compounds of Fe are left out in r²SCAN+U, and one of them might lower the mixture."]}, "run_times": {"this_property": ["Drawing of randomly displaced supercells: 2 s on 4 vCPUs (AMD EPYC).", "r²SCAN+U single point, 72 runs (spin-polarised): from 16 s (48 atoms, 6 k-points) to 73 s (80 atoms, 2×2×2 k-mesh) on 16 vCPUs, summing to 43 min.", "PBEsol+U single point, 5 runs (16 atoms, spin-polarised): from 11 s (48 k-points) to 21 s (192 k-points) on 4 vCPUs (AMD EPYC), summing to 69 s.", "PBEsol+U search for the lowest filling of the orbitals, 2 runs (16 atoms, 3×3×3 k-mesh, spin-polarised, light settings): 6 s each on 4 vCPUs (AMD EPYC).", "PBEsol+U relaxation (16 atoms, 48 k-points, spin-polarised, 6 steps): 25 s on 4 vCPUs (AMD EPYC).", "PBEsol+U single point with band energies (16 atoms, 192 k-points, bands at 39 k-points, spin-polarised): 16 s on 16 vCPUs (AMD EPYC).", "PBEsol+U single point with band energies, 2 runs (16 atoms, 192 k-points, spin-polarised): 21 s (bands at 7 k-points) and 29 s (bands at 10 k-points) on 4 vCPUs (AMD EPYC).", "PBEsol+U DFPT permittivity and Born charges with their ground state (16 atoms, 72 k-points, 576-point k-mesh for the field's response in a reduced basis, spin-polarised): 3.5 min on 16 vCPUs (AMD EPYC).", "phono3py and FourPhonon, phonon Boltzmann transport with three-phonon scattering and randomly sampled four-phonon processes, after a fit of force constants to given forces (8 atoms, 1,377 three-phonon q-points): 3.1 min on 16 vCPUs (AMD EPYC).", "Together these used 13 vCPU-hours."]}}